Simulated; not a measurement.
{"formula": "SrPt2SnSb", "space_group": "P4/nmm", "property": "electric field gradients and quadrupole couplings", "method": {"name": "r²SCAN", "program": "dft", "known_error": "These runs use's own PAW data, which differ from the ground state's."}, "notes": ["The gradients are for atoms at rest. Vzz is the tensor's principal value of largest size. A coupling is the size of eQVzz/h, for the isotope's tabulated quadrupole moment Q (Stone, IAEA, INDC(NDS)-0833, 2021). A site's number counts its element's sites in the structure's order.", "Spin–orbit coupling is left out, which can move the gradients at and beside Pt, Sn and Sb. In our tests it moved some heavy elements' by next to nothing, and Bi's in Bi₂Se₃ by over half."], "caution": "Some of these results are doubtful; see the notes after them.", "structure": {"origin_choice": 2, "cell": {"a": 4.637, "c": 10.741}, "sites": [["Sr", "2c", 0.25, 0.25, 0.2427], ["Pt", "2a", 0.75, 0.25, 0], ["Pt", "2c", 0.25, 0.25, 0.6279], ["Sn", "2b", 0.75, 0.25, 0.5], ["Sb", "2c", 0.25, 0.25, 0.8731]], "relaxed_in": "r²SCAN", "starting_structure": "a calculated one from the Open Quantum Materials Database"}, "values": {"sites": {"Sr": {"Vzz_1e21_V_per_m2": 0.95, "asymmetry": 0.0, "isotope": "87Sr", "quadrupole_coupling_size_MHz": 7.02, "highest_NQR_line_MHz": 1.17}, "Pt1": {"Vzz_1e21_V_per_m2": 1.62, "asymmetry": 0.0, "Vzz_axis": "along c"}, "Pt2": {"Vzz_1e21_V_per_m2": -2.2, "asymmetry": 0.0, "Vzz_axis": "along c (towards a neighbouring Sb)"}, "Sn": {"Vzz_1e21_V_per_m2": -9.65, "asymmetry": 0.0}, "Sb": {"Vzz_1e21_V_per_m2": 1.52, "asymmetry": 0.0, "isotope": "121Sb", "quadrupole_coupling_size_MHz": 19.9, "highest_NQR_line_MHz": 5.98}}}, "ground_state": {"method": "r²SCAN", "program": "dft", "energy_above_hull_meV_per_atom": 27, "magnetic_order": "none"}, "notes_on_the_results": {"notes": ["At Pt1, a coarser mesh of k-points changes the gradient by 11%.", "By Löwdin's projections in the DFT code, Pt1's d orbitals hold 9.15 electrons, and dxy + dx²−y² − (dxz + dyz)/2 − dz² is +0.01, with z along the axis of Vzz; Pt2's d orbitals hold 9.09 electrons, and dxy + dx²−y² − (dxz + dyz)/2 − dz² is −0.05, with z along the axis of Vzz. These counts move charge from anions to cations, so they compare only between sites with like neighbours, and to about 0.03 electron. A positive imbalance makes Vzz more positive, but uneven p orbitals, which aren't counted, often outweigh it.", "The gradient at Pt1 and Pt2 is what is left of large parts that cancel.", "At Sr, Sn and Sb, a coarser mesh of k-points may change the gradient by up to a quarter, or by 0.04 × 10²¹ V/m² where it is small.", "We haven't compared a gradient at Pt1 and Pt2 with measurement, so the known error doesn't cover it."]}, "run_times": {"this_property": ["r²SCAN single point with electric field gradients (10 atoms, 1,690 k-points): 90 s on 4 vCPUs (Intel Xeon).", "r²SCAN single point with electric field gradients on a coarser k-mesh as a check (10 atoms, 784 k-points): 2.0 min on 4 vCPUs (Intel Xeon).", "r²SCAN single point (10 atoms, 384 k-points): 49 s on 4 vCPUs (Intel Xeon).", "Together these used 17 vCPU-minutes."]}}